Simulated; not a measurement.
{"formula": "AuV2O6", "space_group": "P-1", "property": "Bader charges", "method": {"name": "r²SCAN+U (U = 1 eV on V), with Bader's analysis of the density", "program": "our DFT code", "known_error": "In our tests on over 100 crystals, our DFT code's and VASP's mean charges of an element differed by 0.01 e in the median, and by about 0.3 e at most, in perchlorates, where our DFT code's match a calculation with all the electrons."}, "notes": ["Sites are numbered by element in the order of the structure's list, and are given only where an element's atoms differ by 0.05 e or more.", "A Bader charge is not an oxidation state: in a salt it's usually smaller, and in an alloy it also counts how the atoms share the space.", "Our own script averages the atoms' charges, and gives any maximum of the density on a bond between two like atoms of a non-metal or metalloid to those atoms.", "The values leave out spin–orbit coupling.", "The remaining notes are on the crystal's structure and ground state.", "r²SCAN+U can choose the wrong magnetic order, or give one to a crystal that really has none."], "caution": "The crystal's structure or ground state is in some doubt; see the notes after the results.", "values": {"mean_charges_e": {"Au": 1.17, "V": 2.3, "O": -0.96}, "charges_of_unlike_sites_e": {"O1": -0.87, "O2": -0.88, "O3": -1.14}, "mean_basin_volumes_Å3": {"Au": 18.2, "V": 7.2, "O": 14.8}}, "structure": {"cell": {"a": 3.641, "b": 5.15, "c": 6.761, "alpha": 79.6, "beta": 87.22, "gamma": 79.11}, "sites": [["Au", "1a", 0, 0, 0], ["V", "2i", 0.2207, 0.5481, 0.6759], ["O", "2i", 0.1342, 0.8537, 0.7367], ["O", "2i", 0.2632, 0.3219, 0.8875], ["O", "2i", 0.2635, 0.4851, 0.3954]], "relaxed_in": "r²SCAN+U (U = 1 eV on V)", "starting_structure": "a guess, made by putting other elements into another crystal's structure, and relaxing or resizing it with learned potentials"}, "ground_state": {"method": "r²SCAN+U", "program": "our DFT code", "energy_above_hull_meV_per_atom": 51, "magnetic_order": "antiferromagnetic"}, "notes_on_the_results": {"notes": ["The remaining notes are on the crystal's structure and ground state.", "The crystal has moments on Au, which has no U, and in our tests on such compounds the gap in r²SCAN+U was typically a third of HSE06's."]}, "run_times": {"this_property": ["Our DFT code, r²SCAN+U single point with Bader charges (18 atoms, 192 k-points, spin-polarised): 50 s on 16 vCPUs (AMD EPYC)."]}}